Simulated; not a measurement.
{"step": "Mo(CH2CHCH2)Cp(CO)2* → Mo(cyclo[CCHCHCHCH])(CH2CHCH2)(CO)2* + H*", "covered_by": "CH2CHCH2*, 3 in the cell, or 1.8 a nm²", "abbreviations": {"Cp": "cyclopentadienyl, C5H5"}, "face": "Mo(321)", "about": "Part of a network of reactions for the thermal atomic layer deposition of Mo on itself. The slab was cut from the crystal at rev-vdW-DF2's lattice (a = 3.149 Å), and is 8.2 Å thick, with its lowest 45% of atoms held. It has narrow (110) terraces, between close-packed steps. In rev-vdW-DF2's tests of this slab with Cl, CO and an adatom, a finer k-mesh than the energies' moved an energy of adsorption by up to 0.02 eV (0.9%), a wider cell (where the site was the same) by 0.010 eV (0.5%), and more held layers by 0.007 eV (0.4%), where the percentages are of those energies' mean size.", "method": "Plane-wave PAW DFT in our DFT code. rev-vdW-DF2 made the structures and vibrations, from starts that learned potentials proposed, and r²SCAN+rVV10, optB88-vdW and RPBE are single points on those structures. optB88-vdW is close kin to rev-vdW-DF2, so their agreement shows little. RPBE has no dispersion, so it binds large fragments too weakly, to the slab and to each other. A star marks what is adsorbed. Energies are electronic, with no zero-point energy unless they say so. PET-MAD ran with D3 dispersion. The slab is Mo99, with its lowest 45 atoms held, in a cell of 1.67 nm² by 27.5 Å, with a dipole correction. Its k-mesh is 2×2 shifted for structures and 2×2 shifted for energies, which are extrapolated from a Gaussian smearing of 0.2 eV. Each energy had a search for lower electronic states. rev-vdW-DF2's also tested for a magnet, and the other methods have spin only where it found one. In a bond or a structure the slab's atoms are marked (s) and the layer's (l), and z is from the slab's highest atom under the layer alone. Atoms count as bonded within 1.22 times the sum of their covalent radii plus 0.1 Å, and hollows of different stacking aren't told apart. Wavenumbers are with the slab held still, so by the reduced mass the stretch of a bond to one of its atoms is too low, by up to about half where that atom is much the lighter. The layer is held still too, so the stretch of a heavy atom's bond to one of its light atoms can be several times too low. The layer's copies are spectators, and whatever the equation names is added to them. Every structure has that same count, which stay whole on the slab but are arranged anew, and its energy is taken against the layer alone, as its own search arranged it, which needn't be the lowest way. What is added can squeeze the spectators into the rest of a small cell, which can cost more than on a wide face at this coverage. Only a metal atom that is added, bare or in a complex, may bond to spectators, and not if one of its ligands is their like. Any other bond to one counts as another species, and so as another step. Whether such a layer would form, or last at a process's temperature, isn't tested here. Each reactant and product is at its lowest found, in a cell of its own with the whole layer. But Mo(CH2CHCH2)Cp(CO)2* was sought by landing the free molecule, so a lower form may lie behind a barrier. A path may pass through such a form, and the values still count from the given one.", "the_layer_alone_in_rev-vdW-DF2": {"copies_by_their_bonds": {"C to 1 Mo; C to 2 Mo (×2)": 3}}, "search": "The learned potential PET-MAD began 18 scans and 40 guesses with the bonds half made, tried tops in 112 further arrangements of the spectators, and refined the lowest. A further search put DFT's top on the clean face among the spectators. DFT tried only the lowest few paths, and a lower one may exist. Moves between sites, of the spectators too, are taken to be faster than the step.", "known_errors": ["Against 15 barriers of small molecules on Ru, Rh, Ir and NiAl, derived from measurements (three are those of functionals that match molecular beams, one of them RPBE), the mean absolute error was 0.41 eV (46% of the mean size) in rev-vdW-DF2, 0.50 (55%) in r²SCAN+rVV10, 0.35 (39%) in optB88-vdW and 0.16 (18%) in RPBE. On average rev-vdW-DF2 put the 7 from the gas 0.56 eV (77%) too low, the 5 splittings on the surface 0.29 eV (31%) too low and the 3 recombinations 0.28 eV (22%) too high. In rev-vdW-DF2, 29 differences between them of over 0.2 eV (0.87 on average) were 58% off, and 86% had the right sign. So rev-vdW-DF2 missed our pass mark (0.2 eV and 25%, with differences under 50% off and 85% right in sign). RPBE met it. Trends between faces are barely tested. No measured case had a halogen, a precursor or a large ligand, or was on Mo or a silicide.", "In all 26 whole reactions that were checked against tabulated enthalpies (of metal halides, carbonyls and RuO₄), all four methods put the way from the gaseous precursor to the film too far uphill, by a mean 1.6 to 1.9 eV a molecule (47% to 57% of the mean size). Their spread doesn't show this error, and how it's shared among the steps is unknown.", "That check is of clean faces. Among spectators only two values were checked, water's binding among O on Ru and CO's barrier to burning among O on Rh (with 0.44 of a layer, against the measured 0.5), and the mean absolute error was 0.18 eV (20% of the mean size) in rev-vdW-DF2, 0.33 (37%) in r²SCAN+rVV10, 0.18 (21%) in optB88-vdW and 0.27 (30%) in RPBE. These are too few for a pass.", "A lower arrangement may exist. A fragment that is no step's reactant has seldom had such a start.", "Of 161 random states and tops on covered faces, a search twice as long from another seed found one lower by over 0.1 eV for 29 (18%), by 1.12 eV at most, and only a higher one for 25. It found one for 1 of the 2 that had none.", "In 14 random cases with no spin in the narrower cells, VASP's r²SCAN+rVV10 gave the saddles' heights over their two ends within 0.008 eV of this program's on average (1.0% of their mean size), and 0.04 eV at worst."], "outcome": "The top is a saddle that was converged on DFT's forces, with a negative curvature along its mode. DFT relaxations from its two sides gave the structures before and after it. Those could stop at 0.05 eV/Å, so either may be a shelf and no true minimum.", "top_above_the_reactants_eV": {"covered": {"rev-vdW-DF2": 0.95, "r²SCAN+rVV10": 0.97}, "clean": {"rev-vdW-DF2": 0.93, "r²SCAN+rVV10": 0.95, "optB88-vdW": 1.02, "RPBE": 0.99}}, "top_above_the_free_molecule_eV": {"covered": {"rev-vdW-DF2": -4.27, "r²SCAN+rVV10": -4.88, "optB88-vdW": -3.62, "RPBE": -0.22, "range": "4.66 eV, 143% of their mean size (1.26 eV without RPBE)", "signs": "agree"}, "clean": {"rev-vdW-DF2": -4.76, "r²SCAN+rVV10": -5.41, "optB88-vdW": -4.16, "RPBE": -1.36}}, "rise_of_the_top_from_the_clean_face_eV": {"rev-vdW-DF2": 0.49, "r²SCAN+rVV10": 0.52, "optB88-vdW": 0.54, "RPBE": 1.15, "range": "0.66 eV, 98% of their mean size (0.05 eV without RPBE)", "signs": "agree"}, "entrance": "PET-MAD pressed the molecule through the layer onto the slab and lifted it off in several ways, and DFT relaxed only the highest point of the lowest one or two, with the height of its centre held and springs that keep its bonds from stretching far, which can raise it. A point whose layer then moved by over 0.8 Å is passed over, so the easiest way in may be lower. It lay 4.7 Å from the slab, and at -0.21 eV against the free molecule in rev-vdW-DF2. So no clear barrier over the gas was seen, but the potential may hide one further in. The layer moved by up to 0.3 Å in that relaxation, so a point further in may lie higher.", "rates": {"about": "By transition-state theory, at kT/h over the highest in free energy of the top and the two sides, with no tunnelling, diffusion or count of equivalent paths. Where two fragments meet, a constant is per site, and is to be multiplied by both coverages. The adsorbate's atoms vibrate harmonically on a rigid slab, with imaginary modes and those under 50 cm⁻¹ raised to that, which understates the entropy of what is loosely bound. They leave out the layer's own vibrations and the entropy of its arrangements. The products apart have no energy here, so no rise to them is counted.", "°C": [200, 300, 400], "forward": {"rev-vdW-DF2_zero_point_change_to_the_top_eV": -0.18, "rev-vdW-DF2_prefactor_over_the_top_at_300_°C_per_s": "6.7e+12", "log10_rate_constant_per_s": {"rev-vdW-DF2": [4.6, 6.1, 7.2], "r²SCAN+rVV10": [4.4, 5.9, 7.0], "optB88-vdW": [3.6, 5.3, 6.4], "RPBE": [3.7, 5.3, 6.5], "range": [1.0, 0.8, 0.8], "range_without_RPBE": [1.0, 0.8, 0.8]}}, "from_the_gas": {"about": "Of an ideal gas that is trapped at every collision, and then either leaves or takes this step, on 15 sites a nm². It assumes a free way to where the path begins, which may be a ready hole in the layer, so the real chance may be orders of magnitude lower.", "collisions_per_site_and_s_at_10_Pa": [5000.0, 4600.0, 4200.0], "log10_chance_per_collision_if_the_way_in_is_free": {"rev-vdW-DF2": [0.0, 0.0, 0.0], "r²SCAN+rVV10": [0.0, 0.0, 0.0], "optB88-vdW": [0.0, 0.0, 0.0], "RPBE": [-1.6, -2.8, -3.5], "range": [1.6, 2.8, 3.5], "range_without_RPBE": [0.0, 0.0, 0.0]}}}, "in_rev-vdW-DF2": {"apart": {"Mo(CH2CHCH2)Cp(CO)2*": "Mo to 6 Mo; C to 3 Mo (×3); H to 1 Mo (×3); C to 1 Mo (×6); C to 2 Mo; O to 1 Mo (×2)"}, "along_the_path": {"before": {"eV_against_the_top_on_the_structures_mesh": -0.94, "parting_C10–H11_Å": 1.09, "bonded": "Mo to 6 Mo; C to 3 Mo (×3); H to 1 Mo (×3); C to 1 Mo (×6); C to 2 Mo; O to 1 Mo (×2)"}, "top": {"eV_against_the_top_on_the_structures_mesh": 0.0, "parting_C10–H11_Å": 1.51, "bonded": "Mo to 6 Mo; C to 3 Mo (×3); H to 1 Mo (×4); C to 1 Mo (×5); C to 2 Mo (×2); O to 1 Mo (×2)"}, "after": {"eV_against_the_top_on_the_structures_mesh": -0.9, "parting_C10–H11_Å": 3.45, "bonded": "Mo to 6 Mo; C to 3 Mo (×3); H to 1 Mo (×3); C to 1 Mo (×5); C to 2 Mo (×2); H to 3 Mo; O to 1 Mo (×2)"}}, "at_the_top": {"bonds_to_the_slab_Å": {"Mo1–Mo(s)": [2.56, 2.64, 2.91, 2.96, 3.01, 3.13], "C2–Mo(s)": [2.23, 2.28, 2.34], "H3–Mo(s)": [2.01], "H4–Mo(s)": [1.89], "C5–Mo(s)": [2.62], "C7–Mo(s)": [2.37], "H9–Mo(s)": [1.98], "C10–Mo(s)": [2.23, 2.32], "H11–Mo(s)": [1.9], "C12–Mo(s)": [2.3], "C14–Mo(s)": [2.31], "C16–Mo(s)": [2.32], "C18–Mo(s)": [2.38, 2.56], "C20–Mo(s)": [2.09, 2.23, 2.24], "O21–Mo(s)": [2.12], "C22–Mo(s)": [2.23, 2.34, 2.51], "O23–Mo(s)": [2.25]}, "own_bonds_Å": {"C2–H3": 1.16, "C2–H4": 1.26, "Mo1–C5": 2.5, "C2–C5": 1.47, "Mo1–C7": 2.3, "C5–C7": 1.45, "C7–H9": 1.18, "C10–C12": 1.44, "C12–C14": 1.44, "Mo1–C16": 2.61, "C14–C16": 1.45, "C10–C18": 1.43, "C16–C18": 1.43, "Mo1–C20": 2.25, "C20–O21": 1.32, "Mo1–C22": 2.08, "C22–O23": 1.27}, "bader_charge_e": -3.52, "bader_charges_e": {"Mo1": 0.77, "C2": -0.55, "C5": -0.13, "C7": -0.37, "C10": -0.36, "C12": -0.14, "C14": -0.15, "C16": -0.21, "C18": -0.18, "C20": -0.18, "O21": -1.08, "C22": 0.13, "O23": -1.13}, "work_function_eV": {"the_layer_alone": 3.95, "with_it": 3.79}, "wavenumbers_cm-1": "1191i 115 119 152 164 184 189 197 199 213 244 251 273 283 307 318 338 341 362 367 371 394 402 435 472 482 557 578 582 630 673 730 739 774 786 807 821 870 878 933 960 1006 1012 1027 1061 1070 1117 1125 1168 1172 1209 1236 1271 1287 1318 1333 1340 1349 1368 1402 1499 2013 2353 2885 3004 3029 3064 3115 3135", "to_the_nearest_spectators_Å": ["H13–H(l) 1.93", "C10–H(l) 2.44", "H9–C(l) 2.90"], "structure_Å": "Mo1 0.00 0.00 0.71; C2 -3.23 -1.22 0.44; H3 -4.28 -1.22 0.95; H4 -3.08 -2.47 0.33; C5 -2.24 -0.84 1.45; H6 -2.58 -0.18 2.26; C7 -1.13 -1.73 1.72; H8 -0.78 -1.72 2.76; H9 -1.46 -2.84 1.50; C10 3.91 -1.69 1.73; H11 5.15 -2.07 0.93; C12 3.18 -2.90 2.03; H13 3.59 -3.91 2.06; C14 1.84 -2.55 2.40; H15 1.09 -3.23 2.78; C16 1.74 -1.10 2.32; H17 0.94 -0.48 2.76; C18 3.03 -0.59 1.98; H19 3.25 0.47 1.94; C20 1.66 1.46 0.29; O21 2.29 2.29 1.12; C22 -1.17 1.68 1.07; O23 -1.99 2.26 1.84; Mo(s) 2.03 0.40 -1.47; Mo(s) -0.34 -1.01 -1.62; Mo(s) -0.15 2.12 -0.86; Mo(s) -2.45 0.55 -0.76; Mo(s) -0.20 -3.04 -0.02; Mo(s) 2.19 -1.93 0.20; Mo(s) -2.76 -2.37 -1.53; Mo(s) -4.94 -0.62 -0.86; Mo(s) 4.61 -0.51 -0.03; Mo(s) 2.32 3.34 -0.71; Mo(s) -2.06 3.58 0.03; H(l) 4.98 -5.06 1.38; H(l) 5.31 0.06 2.68; C(l) -2.24 -5.60 1.97"}}, "doubts": ["Some of these results are doubtful; see the notes after them."], "notes_on_the_results": {"doubts": ["Mo(CH2CHCH2)Cp(CO)2* has a ring that lies on the surface, and holds its Mo by only one carbon, so it's well on the way to splitting.", "Mo(CH2CHCH2)Cp(CO)2* on the clean face has a ring that lies on the slab, and holds its Mo by only one carbon, so it's well on the way to splitting.", "In rev-vdW-DF2 1 of 5 starts of Mo(CH2CHCH2)Cp(CO)2* on the clean face didn't stay as they were. The lowest of those became MoCp(CO)2* + CH2CHCH2*, 0.60 eV above the given state, which may be short-lived."]}, "run_times": ["a search for a fragment's layers with the learned potential PET-MAD (203 atoms): 6,594 s on 16 vCPUs (Intel Xeon).", "anneals by molecular dynamics, and relaxations with a learned potential, and not DFT (123 atoms): 60 s on one shared H100.", "relaxations with a learned potential, and not DFT (123 atoms): 4 s on one shared H100.", "rev-vdW-DF2 relaxation of a slab in our DFT code, 5 runs (123 atoms): 238 to 671 s each on 16 vCPUs (AMD EPYC, Intel Xeon).", "rev-vdW-DF2 single point on a slab in our DFT code, with a search for lower electronic states, 3 runs (123 to 146 atoms): 118 to 886 s each on 16 vCPUs (AMD EPYC, Intel Xeon).", "a search for a fragment's poses with the learned potential PET-MAD (122 atoms): 4,320 s on 16 vCPUs (Intel Xeon).", "a search for a step's saddles with the learned potential PET-MAD, 3 runs (122 to 146 atoms): 1,552 to 3,225 s each on 16 vCPUs (AMD EPYC, Intel Xeon).", "a search for a fragment's poses among spectators with the learned potential PET-MAD (146 atoms): 2,371 s on 16 vCPUs (Intel Xeon).", "rev-vdW-DF2 search for a saddle and its ends in our DFT code, with the learned potential PET-MAD choosing the steps, 2 runs (146 atoms): 2,492 to 9,629 s each on 16 vCPUs (Intel Xeon).", "r²SCAN+rVV10 single point on a slab in our DFT code, with a search for lower electronic states, 2 runs (123 to 146 atoms): 289 to 441 s each on 16 vCPUs (AMD EPYC, Intel Xeon).", "optB88-vdW single point on a slab in our DFT code, with a search for lower electronic states, 2 runs (123 to 146 atoms): 81 to 209 s each on 16 vCPUs (AMD EPYC, Intel Xeon).", "RPBE single point on a slab in our DFT code, with a search for lower electronic states, 2 runs (123 to 146 atoms): 64 to 87 s each on 16 vCPUs (AMD EPYC, Intel Xeon).", "rev-vdW-DF2 force constants of an adsorbate by finite differences in our DFT code, 4 runs (146 atoms): 1,094 to 2,158 s each on 16 vCPUs (AMD EPYC, Intel Xeon)."]}